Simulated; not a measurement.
{"formula": "Be2Ge2As3P", "space_group": "C2", "property": "point defect", "of": {"defect": "Ni on Ge's site"}, "method": {"name": "r²SCAN supercell at one k-point, searched from several starting structures in PBEsol, corrected for its size, and set against HSE06's band edges", "program": "VASP 6.6.1, with our DFT code for the band edges and the permittivity, and pydefect 0.10.1 for the correction", "known_error": "Twenty-nine levels of Ti to Cu, nearly all in tetrahedral semiconductors, were 0.2 eV from measured ones on average, but both in gaps of over 3.5 eV were 0.8 too high; formation energies were 0.5 eV off for Schottky and Frenkel pairs, nearly all in halides, and a like calculation of neutral oxygen vacancies was 0.8 eV off."}, "notes": ["Charges from +2 to −4 were calculated, in a supercell of 48 atoms whose images lie 10.0 Å apart. There, at one mean-value k-point, away from Γ, VASP relaxed 31 defect structures with PBEsol, and then, with r²SCAN, the best at each charge that the defect held. A relaxation stops, often at its first step in the second functional, once it is predicted to gain under 4 meV more in the first or 8 meV in the second, and that gain is counted. One that runs out of steps may have up to 50 meV left. The size correction (after Kumagai and Oba) uses a static permittivity of 11.7 to 12.0 by axis."], "caution": "Some of these results are doubtful; see the notes after them.", "values": {"host_band_gap_eV": 1.33, "stable_charges": [0, -1, -2], "transition_levels": [{"charges": "0/-1", "above_valence_band_eV": 0.43, "below_conduction_band_eV": 0.9}, {"charges": "-1/-2", "above_valence_band_eV": 1.06, "below_conduction_band_eV": 0.27}], "formation_energy_with_fermi_level_at_valence_band_top_eV": {"0": 1.77, "-1": 2.2, "-2": 3.26, "-3": 5.18}, "formation_energy_with_fermi_level_in_mid_gap_eV": 1.53, "growth_for_these_energies": {"favours_the_defect": "most", "chemical_potentials_from_elements_at_0_K_eV": {"Ni": -0.57, "Ge": -0.16}, "in_equilibrium_with": ["solid BeGeAs₂ from the Materials Project", "solid NiBe from the Materials Project", "solid BeP₂ from the Materials Project", "solid Ni₂P from Alexandria"]}, "unpaired_electrons": {"0": 0, "-1": 3, "-2": 2}, "capture_of_a_carrier": {"charge_before": -2, "captures": "hole", "zero_phonon_line_eV": 1.06, "relaxation_energy_eV": 0.12, "mean_phonon_energy_meV": 30, "huang_rhys_factor": 3.9, "classical_barrier_to_nonradiative_capture_eV": 1.87, "emission_peak_if_radiative_eV": 0.94, "emission_width_at_300_K_eV": 0.19}}, "structure": {"cell": {"a": 11.984, "b": 5.35, "c": 5.342, "beta": 116.46}, "sites": [["Be", "4c", 0.1216, 0, 0.8631], ["Ge", "4c", 0.1235, 0.4864, 0.379], ["As", "2a", 0, 0.7696, 0], ["As", "4c", 0.2501, 0.2428, 0.2199], ["P", "2b", 0, 0.2189, 0.5]], "relaxed_in": "r²SCAN", "starting_structure": "a calculated one from the Open Quantum Materials Database"}, "ground_state": {"method": "r²SCAN", "program": "our DFT code", "energy_above_hull_meV_per_atom": 3, "magnetic_order": "none"}, "notes_on_the_results": {"notes": ["Aligned by the mean electrostatic potential, HSE06's valence-band top lies 0.21 eV below r²SCAN's, and its conduction-band bottom 0.18 eV above r²SCAN's, whose gap is 0.94 eV with the supercell's settings. Unless it is said below, a deep level stays put while those edges move, so its depth changes by that edge's shift.", "No positive state was found to be stable in the gap (though the crossing (+2/0) lies only 0.24 eV inside the valence band).", "At a charge of −2, with two unpaired electrons and 69% of the atoms' spin on one Ni, it has 1 P at 2.22 Å and 3 As at 2.35 Å, where Ge had 1 P at 2.35 Å and 3 As at 2.43 Å. At a charge of −1, with three unpaired electrons and 55% of the atoms' spin on one Ni, it has 1 P at 2.23 Å and 3 As at 2.34 Å, where Ge had 1 P at 2.35 Å and 3 As at 2.43 Å. At a charge of 0, it has 1 P at 2.16 Å and 3 As at 2.27 to 2.35 Å, where Ge had 1 P at 2.35 Å and 3 As at 2.43 Å.", "These energies put the crystal 3 meV per atom above its competing phases of other formulas, which is within the functional's error, so it is taken as level with them, which narrows the chemical potentials' range or fixes them.", "At a charge of −2 the defect can capture a hole from the valence-band top, which frees 1.06 eV. The atoms then move, by 2.0 amu^½ Å in mass-weighted distance, and give 0.12 eV to phonons, so the emission peaks at 0.94 eV. By the forces that set off that motion, the phonons' mean energy is 30 meV, and so the Huang–Rhys factor is 3.9. That makes the band 0.14 eV wide at half its height in the cold, and 0.19 eV at 300 K. The two states' parabolas cross 1.9 eV up, which is the classical barrier to capture without light. Any error in HSE06's gap passes into these energies. Stiff modes rule the phonons' mean energy, so the Huang–Rhys factor is a lower bound. This isn't the light of a transition within Ni's own d or f shells, which wasn't calculated. In our tests in GaN, this method's emission peaks were 0.15 to 0.9 eV too low.", "Where Ni has a partly filled d or f shell, its levels are less sure, since r²SCAN misplaces such a shell. That near the conduction-band bottom, and at so high a charge, (−1/−2) may not lie in the gap at all, given the error of the correction for the cell's size.", "These further numbers aren't settled. A state at a charge of +1 isn't counted, since a carrier is too loosely held for this method to be trusted on its energy. If it is counted, then by r²SCAN's own states, at +2, +1, 0, −1, −2, −3 and −4, (+1/0) lies 0.03 eV above the valence-band top. A carrier in a wide orbital is counted from its band edge there, and moves with it from r²SCAN to HSE06. The energy of so spread a hole depends on the cell. At its one k-point, the perfect crystal's highest filled level lies 0.30 eV below the valence-band top.", "These numbers aren't settled, and are only for information. With the Fermi level at the valence-band top, the formation energy came out at 2.24 eV at a charge of +2.", "With the Fermi level at the valence-band top, the formation energy is 7.58 eV at a charge of −4. By these runs that charge is never stable, and in a larger cell the defect may not keep it.", "The size correction reaches 1.6 eV, so the energy at a charge of −3 is less sure. Only the nearest neighbours are listed, so longer bonds may be left out.", "The remaining notes are on the crystal's structure and ground state.", "At its size, the gap in r²SCAN is typically 20 to 40% too narrow, by our tests, and can be under half the real one."]}, "run_times": {"this_property": ["Our DFT code, r²SCAN single point (8 atoms, 60 k-points): 11 s on 4 vCPUs (AMD EPYC).", "Our DFT code, HSE06 single point with band energies (8 atoms, 5×5×5 k-mesh, bands at 3 k-points): 99 s on 16 vCPUs (AMD EPYC).", "Our DFT code, r²SCAN single point with band energies (8 atoms, 135 k-points, bands at 4 k-points): 16 s on 4 vCPUs (AMD EPYC).", "Our DFT code, r²SCAN DFPT Γ-point phonons, permittivity and Born charges with their ground state (8 atoms, 128 k-points, 432-point k-mesh for the density and further k-points of its own for the field's response): 1.8 min on 16 vCPUs (AMD EPYC).", "pydefect, finite-size charge corrections, 35 runs: 2 to 3 s each on 4 vCPUs (AMD EPYC), summing to 91 s.", "Its runs, timed or not, include those on the perfect crystal, and any on an element, but not those behind its hull of competing phases."]}}